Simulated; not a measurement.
{"series": "Core levels after adsorption of compounds of Ta on bare monoclinic HfO₂(-111)", "what_changes": "the ligands", "about": "These values are gathered from the members' own records, and the series may have further members that aren't given here. A pair of members is compared in the methods that have both. The methods disagree on it if two put it in opposite orders, each by more than any stated margin, and it's otherwise too close to tell if one is within that margin. Signs are counted likewise. A percentage is null where the mean size is within the margin. Agreement between methods doesn't show that they're right.", "quantities": [{"quantity": "Ta 4f7/2 binding energy from the clean face's vacuum level, in eV", "methods_and_checks": ["Plane-wave PAW DFT in VASP 6.6.1, as the difference of total energies with and without a core hole, corrected on a surface for the hole's periodic images. Each functional takes the same structure, which r²SCAN+rVV10 in our DFT code relaxed, mostly from a learned potential's proposal. Each element's binding energies are tied to one measured line, so the functionals' agreement on their size shows little, and it's their changes between members that test them. The runs have a frozen core, and on our test molecules r²SCAN's 2p shifts of Al, Si, P and S were on average 6 to 7% larger than all-electron PySCF's, by up to 0.6 eV, and some metals' were off by as large a share or more. A small shift whose initial- and final-state parts nearly cancel can be off by a larger one. A member with unlike atoms of an element gives the sort that its note names. Unless the quantity names an element, that atom can be of another element from one member to the next, as the one that binds comes first. Outside metals each face has its own zero, its vacuum level, so a change of binding energy between faces includes that of their potentials, and spectra wouldn't show it as it stands. Members can differ in their site and coverage, and their own records have the known errors."], "members": [{"member": "TaCl5", "note": "4f7/2 of Ta in TaCl5, bonded to 5 Cl, and to O of the surface; its sort is unchecked against measurements", "r²SCAN": 32.09, "HSE06": 32.16, "PBEsol": 31.45}, {"member": "Ta(NMe2)5", "note": "4f7/2 of Ta in Ta(NMe2)5, bonded to 5 N, and to O of the surface; its own record has a doubt; its sort is unchecked against measurements", "r²SCAN": 30.39, "HSE06": 30.38, "PBEsol": 29.86}], "agreement": {"margin": 0.1, "all methods": {"on_each_member's_sign": {"agree": 2, "disagree": 0}, "on_each_pair's_order": {"agree": 1, "disagree": 0}}, "HSE06 against r²SCAN": {"on_each_member's_sign": {"agree": 2, "disagree": 0}, "on_each_pair's_order": {"agree": 1, "disagree": 0}, "mean_difference": 0.03, "mean_absolute_difference_as_percent_of_the_mean_size": 0.1, "mean_absolute_difference_in_changes_between_members_as_percent_of_their_mean_size": 4.7}, "PBEsol against r²SCAN": {"on_each_member's_sign": {"agree": 2, "disagree": 0}, "on_each_pair's_order": {"agree": 1, "disagree": 0}, "mean_difference": -0.585, "mean_absolute_difference_as_percent_of_the_mean_size": 1.9, "mean_absolute_difference_in_changes_between_members_as_percent_of_their_mean_size": 6.5}}}, {"quantity": "shift of the named atom's line from the free molecule's, in eV", "methods_and_checks": ["Plane-wave PAW DFT in VASP 6.6.1, as the difference of total energies with and without a core hole, corrected on a surface for the hole's periodic images. Each functional takes the same structure, which r²SCAN+rVV10 in our DFT code relaxed, mostly from a learned potential's proposal. Each element's binding energies are tied to one measured line, so the functionals' agreement on their size shows little, and it's their changes between members that test them. The runs have a frozen core, and on our test molecules r²SCAN's 2p shifts of Al, Si, P and S were on average 6 to 7% larger than all-electron PySCF's, by up to 0.6 eV, and some metals' were off by as large a share or more. A small shift whose initial- and final-state parts nearly cancel can be off by a larger one. A member with unlike atoms of an element gives the sort that its note names. Unless the quantity names an element, that atom can be of another element from one member to the next, as the one that binds comes first. Outside metals each face has its own zero, its vacuum level, so a change of binding energy between faces includes that of their potentials, and spectra wouldn't show it as it stands. Members can differ in their site and coverage, and their own records have the known errors."], "members": [{"member": "TaCl5", "note": "4f7/2 of Ta in TaCl5, bonded to 5 Cl, and to O of the surface; counted from free TaCl5's Ta bonded to 5 Cl; its sort is unchecked against measurements", "r²SCAN": -1.76, "HSE06": -1.68, "PBEsol": -1.8}, {"member": "Ta(NMe2)5", "note": "4f7/2 of Ta in Ta(NMe2)5, bonded to 5 N, and to O of the surface; counted from free Ta(NMe2)5's Ta bonded to 5 N; its own record has a doubt; its sort is unchecked against measurements", "r²SCAN": 1.01, "HSE06": 1.04, "PBEsol": 0.96}], "agreement": {"margin": 0.1, "all methods": {"on_each_member's_sign": {"agree": 2, "disagree": 0}, "on_each_pair's_order": {"agree": 1, "disagree": 0}}, "HSE06 against r²SCAN": {"on_each_member's_sign": {"agree": 2, "disagree": 0}, "on_each_pair's_order": {"agree": 1, "disagree": 0}, "mean_difference": 0.055, "mean_absolute_difference_as_percent_of_the_mean_size": 4.0, "mean_absolute_difference_in_changes_between_members_as_percent_of_their_mean_size": 1.8}, "PBEsol against r²SCAN": {"on_each_member's_sign": {"agree": 2, "disagree": 0}, "on_each_pair's_order": {"agree": 1, "disagree": 0}, "mean_difference": -0.045, "mean_absolute_difference_as_percent_of_the_mean_size": 3.2, "mean_absolute_difference_in_changes_between_members_as_percent_of_their_mean_size": 0.4}}}, {"quantity": "shift from the substrate's own line, of a surface atom that the species has changed, in eV", "methods_and_checks": ["Plane-wave PAW DFT in VASP 6.6.1, as the difference of total energies with and without a core hole, corrected on a surface for the hole's periodic images. Each functional takes the same structure, which r²SCAN+rVV10 in our DFT code relaxed, mostly from a learned potential's proposal. Each element's binding energies are tied to one measured line, so the functionals' agreement on their size shows little, and it's their changes between members that test them. The runs have a frozen core, and on our test molecules r²SCAN's 2p shifts of Al, Si, P and S were on average 6 to 7% larger than all-electron PySCF's, by up to 0.6 eV, and some metals' were off by as large a share or more. A small shift whose initial- and final-state parts nearly cancel can be off by a larger one. A member with unlike atoms of an element gives the sort that its note names. Unless the quantity names an element, that atom can be of another element from one member to the next, as the one that binds comes first. Outside metals each face has its own zero, its vacuum level, so a change of binding energy between faces includes that of their potentials, and spectra wouldn't show it as it stands. Members can differ in their site and coverage, and their own records have the known errors."], "members": [{"member": "TaCl5", "note": "4f7/2 of surface Hf bonded to 6 O, and to Cl of the species; its sort is unchecked against measurements", "r²SCAN": 0.12, "HSE06": 0.14, "PBEsol": 0.09}, {"member": "Ta(NMe2)5", "note": "4f7/2 of surface Hf bonded to 6 O, and to N of the species; its own record has a doubt; its sort is unchecked against measurements", "r²SCAN": -0.12, "HSE06": -0.1, "PBEsol": -0.12}], "agreement": {"margin": 0.1, "all methods": {"on_each_member's_sign": {"agree": 0, "disagree": 0, "too_close_to_tell": 2}, "on_each_pair's_order": {"agree": 1, "disagree": 0}}, "HSE06 against r²SCAN": {"on_each_member's_sign": {"agree": 1, "disagree": 0, "too_close_to_tell": 1}, "on_each_pair's_order": {"agree": 1, "disagree": 0}, "mean_difference": 0.02, "mean_absolute_difference_as_percent_of_the_mean_size": 16.7, "mean_absolute_difference_in_changes_between_members_as_percent_of_their_mean_size": 0.0}, "PBEsol against r²SCAN": {"on_each_member's_sign": {"agree": 1, "disagree": 0, "too_close_to_tell": 1}, "on_each_pair's_order": {"agree": 1, "disagree": 0}, "mean_difference": -0.015, "mean_absolute_difference_as_percent_of_the_mean_size": 12.5, "mean_absolute_difference_in_changes_between_members_as_percent_of_their_mean_size": 12.5}}}]}